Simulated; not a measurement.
{"formula": "BiNbO4", "space_group": "P-1", "property": "point defect", "of": {"defect": "interstitial H"}, "method": {"name": "HSE06 supercell at one k-point, with the atoms held where r²SCAN left them after a search in PBEsol, and corrected for its size", "program": "VASP 6.6.1, with our DFT code for the band gap and the permittivities, and pydefect 0.10.1 for the correction", "known_error": "Hydrogen's levels were 0.09 eV from measured ones on average in eight semiconductors, though in wide gaps it came out deep where a shallow state is also seen."}, "notes": ["Charges from +1 to −3 were calculated, in a supercell of 72 atoms whose images lie 9.7 Å apart. There, at one mean-value k-point, away from Γ, VASP relaxed 16 defect structures with PBEsol, and then, with r²SCAN, the best at each charge that the defect held. A relaxation stops, often at its first step in the second functional, once it is predicted to gain under 4 meV more in the first or 8 meV in the second, and that gain is counted. One that runs out of steps may have up to 50 meV left. The size correction (after Kumagai and Oba) uses a static permittivity of 23 to 68 by axis.", "Only its likeliest places were calculated, so a lower one may have been missed. Only the nearest neighbours are listed, so longer bonds may be left out.", "In such a compound of Bi and Nb, HSE06's gap may be too wide as well as too narrow, and the levels' depths err with it.", "The remaining notes are on the crystal's structure and ground state.", "A real form can lie above another if it is made at high pressure or temperature. DFT can also misrank two forms, as r²SCAN puts rutile above anatase, and hcp Co above bcc.", "With spin–orbit coupling a gap in r²SCAN is usually too narrow, so it needn't be nearer the real one than the gap without."], "caution": "The crystal's structure or ground state is in some doubt; see the notes after the results.", "values": {"host_band_gap_eV": 3.84, "stable_charges": [1, 0, -1], "transition_levels": [{"charges": "+1/0", "above_valence_band_eV": 3.11, "below_conduction_band_eV": 0.73}, {"charges": "0/-1", "above_valence_band_eV": 3.49, "below_conduction_band_eV": 0.35}]}, "structure": {"cell": {"a": 5.543, "b": 7.651, "c": 7.973, "alpha": 77.79, "beta": 89.74, "gamma": 92.86}, "sites": [["Bi", "2i", 0.2169, 0.1667, 0.1264], ["Bi", "2i", 0.2651, 0.1219, 0.6282], ["Nb", "2i", 0.255, 0.6747, 0.1779], ["Nb", "2i", 0.2768, 0.6554, 0.6783], ["O", "2i", 0.0386, 0.8442, 0.6472], ["O", "2i", 0.0626, 0.4534, 0.7177], ["O", "2i", 0.0586, 0.894, 0.1765], ["O", "2i", 0.2011, 0.6704, 0.9515], ["O", "2i", 0.3434, 0.6808, 0.4472], ["O", "2i", 0.4209, 0.448, 0.2286], ["O", "2i", 0.4599, 0.1701, 0.8612], ["O", "2i", 0.4943, 0.104, 0.3219]], "relaxed_in": "r²SCAN", "starting_structure": "a measured one from the Crystallography Open Database"}, "ground_state": {"method": "r²SCAN", "program": "our DFT code", "energy_above_hull_meV_per_atom": 8, "magnetic_order": "none"}, "notes_on_the_results": {"notes": ["VASP then ran HSE06 on four of the defect's structures and on the perfect cell, with the atoms held. Those are the states that were stable in r²SCAN or might become so, and the hybrid hasn't tested any other charge. The valence-band top is the perfect cell's highest level, moved by r²SCAN's step from its k-point to the true top, and the gap of 3.8 eV is HSE06's by our DFT code. These values leave out spin–orbit coupling, which narrows the ground state's gap by 0.11 eV.", "As the Fermi level rises through the gap, the defect's charge goes from +1 to 0, then −1. (+1/0) lies 3.11 eV above the valence-band top and 0.73 eV below the conduction-band bottom. (0/−1) lies 3.49 eV above the valence-band top and 0.35 eV below the conduction-band bottom.", "Counting from the valence-band top, the study from r²SCAN's energies, in the same gap, has (+1/−1) at 3.20 eV.", "At a charge of +1, it has 1 O at 1.00 Å. At a charge of 0, with one unpaired electron and 75% of the atoms' spin on one Nb, it has 1 O at 0.99 Å. At a charge of −1, it has 1 Nb at 1.87 Å, 1 Bi at 2.13 Å and 1 O at 2.19 Å.", "The remaining notes are on the crystal's structure and ground state.", "The crystal lies 8 meV per atom above another structure of this formula, a measured one (COD 1532718) in space group Pnna.", "Without spin–orbit coupling, a wide gap in r²SCAN of an oxide of Bi is typically within about 10% of the measured edge of absorption."]}, "run_times": {"this_property": ["Our DFT code, r²SCAN single point (24 atoms, 30 k-points): 16 s on 4 vCPUs (AMD EPYC).", "Our DFT code, HSE06 single point with band energies (24 atoms, 18 k-points, bands at 1 k-point): 85 s on 16 vCPUs (AMD EPYC).", "Our DFT code, r²SCAN single point with band energies (24 atoms, 64 k-points, bands at 4 k-points): 11 s on 16 vCPUs (AMD EPYC).", "Our DFT code, r²SCAN DFPT Γ-point phonons, permittivity and Born charges with their ground state (24 atoms, 30 k-points, further k-points of its own for the field's response): 92 s on 16 vCPUs (AMD EPYC).", "pydefect, finite-size charge corrections, 26 runs: 2 to 5 s each on 4 vCPUs, summing to 67 s.", "Its runs, timed or not, include those on the perfect crystal, and the semilocal search for the defect's structures."]}}